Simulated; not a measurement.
{"series": "β-Hydride elimination from iPr in Ga(iPr)Z2, in the gas", "what_changes": "the ligand Z, which stays", "about": "These values are gathered from the members' own records, and the series may have further members that aren't given here. A pair of members is compared in the methods that have both. The methods disagree on it if two put it in opposite orders, each by more than any stated margin, and it's otherwise too close to tell if one is within that margin. Signs are counted likewise. A percentage is null where the mean size is within the margin. Agreement between methods doesn't show that they're right.", "quantities": [{"quantity": "the reaction's enthalpy at 298 K, in kJ/mol", "methods_and_checks": ["Single points, in Gaussian bases, on PBE0-D3(BJ) structures, with shared vibrational and spin–orbit terms. CCSD(T) is in a triple-zeta basis, with MP2's correction to quadruple zeta. A member may never have been made. The check that follows covers only the members that are marked as within it. On 16 measured enthalpies of reductive elimination (of H2, CH4, SiH4 or a halogen, mostly from groups 13 and 14), ωB97M-V is off by a mean of 11 kJ/mol (3.7%), and passes the marks that were set beforehand."], "members": [{"member": "GaH2(iPr) (Z = H)", "ωB97M-V": 91.6, "PBE0-D3(BJ)": 103.5, "r²SCAN-D4": 95.4, "ωB97M(2)": 94.5, "CCSD(T)": 93.3}, {"member": "GaMe2(iPr) (Z = Me)", "ωB97M-V": 92.2, "PBE0-D3(BJ)": 103.1, "r²SCAN-D4": 95.0, "ωB97M(2)": 94.9, "CCSD(T)": 94.1}, {"member": "Ga(iPr)3 (Z = iPr, isopropyl)", "ωB97M-V": 93.3, "PBE0-D3(BJ)": 104.0, "r²SCAN-D4": 95.3, "ωB97M(2)": 96.0, "CCSD(T)": 95.3}, {"member": "Ga(iPr)Cl2 (Z = Cl)", "ωB97M-V": 108.8, "PBE0-D3(BJ)": 121.5, "r²SCAN-D4": 113.5, "ωB97M(2)": 112.3, "CCSD(T)": 110.7}], "agreement": {"margin": 4.0, "all methods": {"on_each_member's_sign": {"agree": 4, "disagree": 0}, "on_each_pair's_order": {"agree": 3, "disagree": 0, "too_close_to_tell": 3}}, "PBE0-D3(BJ) against ωB97M-V": {"on_each_member's_sign": {"agree": 4, "disagree": 0}, "on_each_pair's_order": {"agree": 3, "disagree": 0, "too_close_to_tell": 3}, "mean_difference": 11.6, "mean_absolute_difference_as_percent_of_the_mean_size": 12.0, "mean_absolute_difference_in_changes_between_members_as_percent_of_their_mean_size": 13.3}, "r²SCAN-D4 against ωB97M-V": {"on_each_member's_sign": {"agree": 4, "disagree": 0}, "on_each_pair's_order": {"agree": 3, "disagree": 0, "too_close_to_tell": 3}, "mean_difference": 3.33, "mean_absolute_difference_as_percent_of_the_mean_size": 3.4, "mean_absolute_difference_in_changes_between_members_as_percent_of_their_mean_size": 17.3}, "ωB97M(2) against ωB97M-V": {"on_each_member's_sign": {"agree": 4, "disagree": 0}, "on_each_pair's_order": {"agree": 3, "disagree": 0, "too_close_to_tell": 3}, "mean_difference": 2.95, "mean_absolute_difference_as_percent_of_the_mean_size": 3.1, "mean_absolute_difference_in_changes_between_members_as_percent_of_their_mean_size": 4.9}, "CCSD(T) against ωB97M-V": {"on_each_member's_sign": {"agree": 4, "disagree": 0}, "on_each_pair's_order": {"agree": 3, "disagree": 0, "too_close_to_tell": 3}, "mean_difference": 1.88, "mean_absolute_difference_as_percent_of_the_mean_size": 1.9, "mean_absolute_difference_in_changes_between_members_as_percent_of_their_mean_size": 1.7}}}, {"quantity": "the saddle point's enthalpy over the separate reactants at 298 K, in kJ/mol", "methods_and_checks": ["Single points, in Gaussian bases, on PBE0-D3(BJ) structures, with shared vibrational and spin–orbit terms. CCSD(T) is in a triple-zeta basis, with MP2's correction to quadruple zeta. A member may never have been made. The check that follows covers only the members that are marked as within it. A check on 9 measured activation energies (of β-hydride elimination from alkyls of B, Al and Ga, and of the decay of SiH4, Si2H6 and GeH4) missed its marks, as only 5 gave a saddle in PBE0. With ωB97M-V added for such saddles, 9 of the same cases give one, and ωB97M-V is off by a mean of 10 kJ/mol (6.3%), and most on Si2H6, whose saddle lies under its products. Its changes between like molecules are 83% off, and too few are clear for a verdict."], "members": [{"member": "GaH2(iPr) (Z = H)", "note": "It's within the check.", "ωB97M-V": 133.8, "PBE0-D3(BJ)": 126.3, "r²SCAN-D4": 112.4, "ωB97M(2)": 134.5, "CCSD(T)": 131.9}, {"member": "GaMe2(iPr) (Z = Me)", "note": "It's within the check.", "ωB97M-V": 147.0, "PBE0-D3(BJ)": 140.0, "r²SCAN-D4": 127.5, "ωB97M(2)": 147.6, "CCSD(T)": 145.1}, {"member": "Ga(iPr)3 (Z = iPr, isopropyl)", "note": "It's within the check.", "ωB97M-V": 136.2, "PBE0-D3(BJ)": 130.1, "r²SCAN-D4": 116.5, "ωB97M(2)": 136.6, "CCSD(T)": 134.4}, {"member": "Ga(iPr)Cl2 (Z = Cl)", "note": "It's within the check.", "ωB97M-V": 194.9, "PBE0-D3(BJ)": 190.4, "r²SCAN-D4": 182.1, "ωB97M(2)": 196.6, "CCSD(T)": 194.5}], "agreement": {"margin": 4.0, "all methods": {"on_each_member's_sign": {"agree": 4, "disagree": 0}, "on_each_pair's_order": {"agree": 5, "disagree": 0, "too_close_to_tell": 1}}, "PBE0-D3(BJ) against ωB97M-V": {"on_each_member's_sign": {"agree": 4, "disagree": 0}, "on_each_pair's_order": {"agree": 5, "disagree": 0, "too_close_to_tell": 1}, "mean_difference": -6.28, "mean_absolute_difference_as_percent_of_the_mean_size": 4.1, "mean_absolute_difference_in_changes_between_members_as_percent_of_their_mean_size": 5.1}, "r²SCAN-D4 against ωB97M-V": {"on_each_member's_sign": {"agree": 4, "disagree": 0}, "on_each_pair's_order": {"agree": 5, "disagree": 0, "too_close_to_tell": 1}, "mean_difference": -18.4, "mean_absolute_difference_as_percent_of_the_mean_size": 12.0, "mean_absolute_difference_in_changes_between_members_as_percent_of_their_mean_size": 13.4}, "ωB97M(2) against ωB97M-V": {"on_each_member's_sign": {"agree": 4, "disagree": 0}, "on_each_pair's_order": {"agree": 5, "disagree": 0, "too_close_to_tell": 1}, "mean_difference": 0.85, "mean_absolute_difference_as_percent_of_the_mean_size": 0.6, "mean_absolute_difference_in_changes_between_members_as_percent_of_their_mean_size": 2.1}, "CCSD(T) against ωB97M-V": {"on_each_member's_sign": {"agree": 4, "disagree": 0}, "on_each_pair's_order": {"agree": 5, "disagree": 0, "too_close_to_tell": 1}, "mean_difference": -1.5, "mean_absolute_difference_as_percent_of_the_mean_size": 1.0, "mean_absolute_difference_in_changes_between_members_as_percent_of_their_mean_size": 2.4}}}]}